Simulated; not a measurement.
{"formula": "Zn4MnTe5", "space_group": "I-4", "property": "dielectric response", "method": {"name": "r²SCAN+rVV10 finite displacements for the vibrations and the Born charges, by forces and Berry phases, and PBEsol+U (U = 3.9 eV on Mn) perturbation theory for the electronic permittivity, at 0 K, in its magnetic order", "program": "dft", "known_error": "In our tests on magnetic insulators, nearly all with a U, PBEsol's electronic permittivity on its own structures was typically 17% above the measured one (17 crystals, whose mean errors ran from 5 to 40%), and in CrN, where it stood in as it does here, both permittivities were about 35% above those of one measured film."}, "notes": ["The indices and the reflectance, at normal incidence, hold well below the gap and above the vibrations, and the polarisability is by Clausius and Mossotti's relation. A single permittivity is a mean over directions, and the single index and the reflectance follow from the mean electronic permittivity. The principal indices are listed lowest first, and the birefringence is their spread.", "Tensors have x along a and y in the plane of a and b, and a Born tensor is that of the atom at its site's listed position, with a row for each direction of the field. An element's sites are numbered in the structure's order.", "The listed frequencies are harmonic, at Γ and transverse, with each degenerate set given once. Stability away from Γ wasn't calculated.", "The static permittivity is for a cell that keeps its shape, so it leaves out any part from a piezoelectric strain.", "The values leave out spin–orbit coupling.", "The remaining notes are on the crystal's structure and ground state.", "Without a U, the gap in r²SCAN+rVV10 of a compound with moments on an open d shell can be several times too narrow.", "With spin–orbit coupling a gap in r²SCAN+rVV10 is usually too narrow, so it needn't be nearer the real one than the gap without.", "r²SCAN+rVV10 can choose the wrong magnetic order, or give one to a crystal that really has none."], "caution": "Some of these results are doubtful; see the notes after them.", "structure": {"cell": {"a": 9.679, "c": 6.128}, "sites": [["Zn", "8g", 0.0999, 0.3022, 0.5005], ["Mn", "2a", 0, 0, 0], ["Te", "2c", 0, 0.5, 0.25], ["Te", "8g", 0.1025, 0.7964, 0.7428]], "relaxed_in": "r²SCAN+rVV10", "starting_structure": "a calculated one, made by putting other elements into a structure from the Materials Project or the Crystallography Open Database and relaxing it with the learned potential PET-OMat"}, "values": {"static_permittivity": 11.0, "electronic_permittivity": 8.56, "ionic_permittivity": 2.41, "refractive_index": 2.93, "principal_refractive_indices": [2.926, 2.926, 2.926], "birefringence": 0.001, "reflectance_below_the_gap": 0.241, "electronic_polarisability_Å3_per_formula_unit": 49.1, "static_permittivity_tensor": [[11.0, 0, 0], [0, 11.0, 0], [0, 0, 11.0]], "electronic_permittivity_tensor": [[8.56, 0, 0], [0, 8.56, 0], [0, 0, 8.56]], "born_charges_e": [{"site": "Zn", "mean": 2.01, "tensor": [[2.03, -0.02, -0.02], [-0.02, 2.0, -0.01], [0.04, -0.01, 2.01]]}, {"site": "Mn", "mean": 1.74, "tensor": [[1.73, 0, 0], [0, 1.73, 0], [0, 0, 1.77]]}, {"site": "Te1", "mean": -1.95, "tensor": [[-1.95, -0.02, 0], [0.02, -1.95, 0], [0, 0, -1.96]]}, {"site": "Te2", "mean": -1.96, "tensor": [[-1.93, 0.02, 0.02], [0, -1.99, -0.03], [0.04, -0.02, -1.96]]}], "infrared_active_frequencies_cm-1": [59, 63, 71, 72, 126, 126, 170, 171, 176, 176, 181, 181, 197, 199], "permittivity_that_each_adds": [0.0, 0.03, 0.0, 0.01, 0.0, 0.0, 0.05, 0.1, 0.19, 0.76, 0.5, 0.37, 0.27, 0.12], "other_optical_frequencies_cm-1": [62, 73, 120, 167, 176, 182], "highest_polar_longitudinal_frequency_cm-1": 210}, "ground_state": {"method": "r²SCAN+rVV10", "program": "dft", "energy_above_hull_meV_per_atom": 13, "magnetic_order": "antiferromagnetic"}, "notes_on_the_results": {"notes": ["Perturbation theory here doesn't take r²SCAN with spin, so the electronic permittivity is PBEsol+U's, on the same structure. HSE06 gave no electronic permittivity. The response to a field didn't converge with the k-points of our usual mesh, and no finer one was run. So PBEsol stood in for HSE06, with a U of 3.9 eV on Mn. In our tests PBEsol+U's value was 8 to 34% above HSE06's in seven magnets, and 81% in one with a narrow gap, so it doesn't compare well with another crystal's in HSE06.", "Of the 2.41 that the ions add to the mean permittivity, 0.76 comes from the vibration at 176 cm⁻¹ (kinetic energy 61% Zn and 39% Te), 0.50 from that at 181 cm⁻¹ (55% Zn and 44% Te) and 0.37 from that at 181 cm⁻¹ (54% Zn and 44% Te). The lowest vibration that adds 0.1 or more is at 176 cm⁻¹ (63% Zn and 36% Te), and adds 0.19. The polar vibrations' mean frequency, weighted by what each adds and taken over inverse squares, is 181 cm⁻¹. That leaves out those under 170 cm⁻¹, which together add only 0.05.", "The lowest optical vibration's kinetic energy is 56% Te and 40% Zn, and the highest one's 67% Mn and 32% Te.", "For comparison, the crystal was relaxed again and calculated wholly in PBEsol, with a U of 3.9 eV on Mn, without dispersion forces. Its volume there is the same. Its gap on the k-mesh is then 1.45 eV. That gives a mean electronic permittivity of 8.54 and a static one of 10.9, with the lowest vibration at 58 cm⁻¹. That relaxation, and any run in PBEsol with phonons or Berry phases, count in this record's times, but not in its values.", "A separate calculation in HSE06, on the structure that is given, and free to go on to a finer k-mesh, gave a mean electronic permittivity of 7.07.", "The remaining notes are on the crystal's structure and ground state.", "The ground state's band edges weren't searched for again with spin–orbit coupling, so its gap with that may be too wide."]}, "run_times": {"this_property": ["r²SCAN+rVV10 finite-difference Γ-point phonons with their ground state (20 atoms, 24 k-points, spin-polarised): 21 min on 16 vCPUs (AMD EPYC).", "r²SCAN+rVV10 single point with Berry-phase polarisation, 14 runs (20 atoms, 45 k-points, spin-polarised): 72 s to 6.0 min each on 16 vCPUs, summing to 48 min.", "r²SCAN+rVV10 single point with Berry-phase polarisation, 3 runs (20 atoms, 45 k-points, spin-polarised): 23 to 25 s each on one H100 GPU, summing to 72 s.", "HSE06 single point (20 atoms, 8 k-points, spin-polarised): 42 s on 16 vCPUs (AMD EPYC).", "HSE06 DFPT permittivity and Born charges with their ground state (20 atoms, 8 k-points, spin-polarised): 17 min on 32 vCPUs (AMD EPYC).", "PBEsol+U single point, 2 runs (20 atoms, spin-polarised): 15 s (16 k-points) and 75 s (72 k-points) on 4 vCPUs (Intel Xeon).", "PBEsol+U single point (20 atoms, 72 k-points, spin-polarised): 11 s on 16 vCPUs (AMD EPYC).", "PBEsol+U single point with band energies, 3 runs (20 atoms, 72 k-points, spin-polarised): from 39 s (bands at 3 k-points) to 83 s (bands at 38 k-points) on 4 vCPUs, summing to 3.0 min.", "PBEsol+U single point with band energies (20 atoms, 72 k-points, bands at 38 k-points, spin-polarised): 29 s on 16 vCPUs (AMD EPYC).", "PBEsol+U DFPT permittivity and Born charges with their ground state (20 atoms, 8 k-points, spin-polarised): 7.4 min on 4 vCPUs (AMD EPYC 9R45).", "PBEsol+U DFPT permittivity and Born charges with their ground state, 3 runs (20 atoms, spin-polarised): from 5.8 min (54 k-points, 96-point k-mesh for the field's response in a reduced basis) to 43 min (160 k-points, 1,400-point k-mesh for the field's response in a reduced basis) on 32 vCPUs, summing to 69 min.", "PBEsol+U relaxation (20 atoms, 16 k-points, spin-polarised, 4 steps): 24 s on 4 vCPUs (AMD EPYC).", "PBEsol+U DFPT Γ-point phonons, permittivity and Born charges with their ground state (20 atoms, 54 k-points, 96-point k-mesh for the field's response in a reduced basis, spin-polarised): 29 min on 32 vCPUs (AMD EPYC).", "Together these used 81 vCPU-hours and 72 s of an H100."]}}